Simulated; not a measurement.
{"formula": "Te2O3F2", "space_group": "P-1", "property": "point defect", "of": {"defect": "interstitial O"}, "method": {"name": "HSE06 supercell at one k-point, with the atoms held where r²SCAN+rVV10 left them after a search in PBEsol, and corrected for its size", "program": "VASP 6.6.1, with our DFT code for the band gap and the permittivities, and pydefect 0.10.1 for the correction", "known_error": "This sort of defect wasn't checked systematically, but donors' levels deeper than 0.1 eV were 0.3 eV from measured ones on average, and anion vacancies' 0.5 eV; it binds localised holes less deeply than our study in r²SCAN, by up to 2 eV in the widest gaps."}, "notes": ["Charges from +2 to −2 were calculated, in a supercell of 70 atoms whose images lie 9.9 Å apart. There, at one mean-value k-point, away from Γ, VASP relaxed 24 defect structures with PBEsol, and then, with r²SCAN+rVV10, the best at each charge that the defect held. A relaxation stops, often at its first step in the second functional, once it is predicted to gain under 4 meV more in the first or 8 meV in the second, and that gain is counted. One that runs out of steps may have up to 50 meV left. The size correction (after Kumagai and Oba) uses a static permittivity of 8 to 21 by axis.", "Only its likeliest places were calculated, so a lower one may have been missed. Only the nearest neighbours are listed, so longer bonds may be left out.", "The remaining notes are on the crystal's structure and ground state.", "The gap in r²SCAN+rVV10 is typically 20 to 30% too narrow, by our tests."], "caution": "Some of these results are doubtful; see the notes after them.", "structure": {"cell": {"a": 5.073, "b": 6.225, "c": 6.821, "alpha": 98.32, "beta": 110.6, "gamma": 92.58}, "sites": [["Te", "2i", 0.1189, 0.4026, 0.2151], ["Te", "2i", 0.364, 0.0279, 0.7552], ["O", "2i", 0.0104, 0.8726, 0.7044], ["O", "2i", 0.14, 0.6838, 0.0665], ["O", "2i", 0.3874, 0.1504, 0.0699], ["F", "2i", 0.1762, 0.4606, 0.708], ["F", "2i", 0.3897, 0.8019, 0.5224]], "relaxed_in": "r²SCAN+rVV10", "starting_structure": "a calculated one from the Materials Project"}, "values": {"host_band_gap_eV": 4.66, "stable_charges": [2, 0, -2], "further_charges_may_be_stable": true, "transition_levels": [{"charges": "+2/0", "above_valence_band_eV": 1.51, "below_conduction_band_eV": 3.15}, {"charges": "0/-2", "above_valence_band_eV": 2.63, "below_conduction_band_eV": 2.03}]}, "ground_state": {"method": "r²SCAN+rVV10", "program": "our DFT code", "energy_above_hull_meV_per_atom": 0, "magnetic_order": "none"}, "notes_on_the_results": {"notes": ["VASP then ran HSE06 on six of the defect's structures and on the perfect cell, with the atoms held. Those are the states that were stable in r²SCAN or might become so, and the hybrid hasn't tested any other charge. The valence-band top is the perfect cell's highest level, moved by r²SCAN's step from its k-point to the true top, and the gap of 4.7 eV is HSE06's by our DFT code. These values leave out spin–orbit coupling, which narrows the ground state's gap by 0.06 eV.", "As the Fermi level rises through the gap, the defect's charge goes from +2 to 0, then −2. (+2/0) lies 1.51 eV above the valence-band top and 3.15 eV below the conduction-band bottom. It takes more than one electron at once (negative U), and there the charge +1 lies 0.30 eV higher. (0/−2) lies 2.63 eV above the valence-band top and 2.03 eV below the conduction-band bottom. It takes more than one electron at once, but there the charge −1 lies 0.02 eV higher, so near that a negative U isn't shown.", "Counting from the valence-band top, the study from r²SCAN+rVV10's energies, in the same gap, has (+2/0) at 1.47 eV; (0/−1) unsettled at 2.40 eV; (−1/−2) at 2.70 eV. That study's energy at a charge of −1 isn't plain r²SCAN's, whose self-interaction tends to spread a carrier. The trapped hole's energy is taken from its orbital, as calculated in the same structure without that carrier.", "At a charge of −2, it has 1 Te at 1.80 Å. At a charge of 0, it has 1 O at 1.48 Å. At a charge of +2, it has 1 O at 1.45 Å, and one F atom has moved 1.2 Å towards it.", "At a charge of +1, HSE06 leaves a force of 1.7 eV/Å, net of any in the perfect cell, on an atom of a localised state that misses being stable by 0.30 eV, so that state might gain up to some tenths of an eV by relaxing. With self-interaction taken out, the study in r²SCAN traps a hole 2.70 eV from the valence-band top, at a charge of −1. Methods can differ by half an eV or more on such a carrier, even on one structure.", "HSE06 often makes so wide a gap too narrow, by a few tenths of an eV or, in the widest, by over 2 eV, so levels may lie further from one edge or both than is given, and one just inside the true gap may be missed."]}, "run_times": {"this_property": ["Our DFT code, r²SCAN single point (14 atoms, 48 k-points): 10 s on 4 vCPUs (AMD EPYC).", "Our DFT code, r²SCAN single point (14 atoms, 210 k-points): 9 s on 16 vCPUs (AMD EPYC).", "Our DFT code, r²SCAN single point with band energies, 2 runs (14 atoms): 8 s (112 k-points, bands at 4 k-points) and 11 s (48 k-points, bands at 179 k-points) on 16 vCPUs (AMD EPYC).", "Our DFT code, r²SCAN single point with band energies, 2 runs (14 atoms, 48 k-points): 11 s (bands at 15 k-points) and 12 s (bands at 38 k-points) on 4 vCPUs (AMD EPYC).", "Our DFT code, HSE06 single point with band energies (14 atoms, 36 k-points, bands at 6 k-points): 83 s on 16 vCPUs (AMD EPYC).", "Our DFT code, r²SCAN DFPT Γ-point phonons, permittivity and Born charges with their ground state (14 atoms, 48 k-points, further k-points of its own for the field's response): 34 s on 16 vCPUs (AMD EPYC).", "pydefect, finite-size charge corrections, 30 runs: 2 to 4 s each on 4 vCPUs, summing to 71 s.", "Its runs, timed or not, include those on the perfect crystal, and the semilocal search for the defect's structures."]}}